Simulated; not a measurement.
{"series": "Responses to fields and strains: HfO2 with n Al on cation sites and n Ta on cation sites, in a cell of 32 formula units, stress-free", "what_changes": "the number n", "about": "These values are gathered from the members' own records, and the series may have further members that aren't given here. A pair of members is compared in the methods that have both. The methods disagree on it if two put it in opposite orders, each by more than any stated margin, and it's otherwise too close to tell if one is within that margin. Signs are counted likewise. A percentage is null where the mean size is within the margin. Agreement between methods doesn't show that they're right.", "quantities": [{"quantity": "the polar phase's mean static permittivity", "methods_and_checks": ["DFT, for one domain at 0 K, from structures that the learned potential PET-MAD proposed. Each functional has its own relaxations. Against measurements, the static permittivity of stress-free cells in r²SCAN+rVV10 had errors of −31 to +145% (8 values) in HfO2 and its alloys and −11 to +27% (6 values) in ZrO2 and its alloys."], "members": [{"member": "n = 0 (Hf32O64)", "r²SCAN+rVV10": 20.9, "r²SCAN": 21.6, "PBEsol": 22.3, "LDA": 21.1, "HSE06": 20.8}, {"member": "n = 1 (Hf30AlTaO64)", "r²SCAN+rVV10": 21.5, "r²SCAN": 22.3, "PBEsol": 22.8, "LDA": 21.5, "HSE06": 21.5}, {"member": "n = 2 (Hf28Al2Ta2O64)", "r²SCAN+rVV10": 21.8, "r²SCAN": 22.9, "PBEsol": 23.1, "LDA": 21.7, "HSE06": 22.3}, {"member": "n = 4 (Hf24Al4Ta4O64)", "note": "Its own record lists a doubt. In PBEsol the polar cell would deform if it were wholly free, so its permittivity is only that of a held cell.", "r²SCAN+rVV10": 23.7, "LDA": 22.7}]}, {"quantity": "the polar phase's e33, in C/m²", "methods_and_checks": ["DFT, for one domain at 0 K, from structures that the learned potential PET-MAD proposed. Each functional has its own relaxations. Signs are for an axis along the polarisation, as counted from the fluorite structure. This quantity wasn't checked against measurements in HfO2 or ZrO2."], "members": [{"member": "n = 0 (Hf32O64)", "r²SCAN+rVV10": -1.4, "r²SCAN": -1.27, "PBEsol": -1.34, "LDA": -1.47, "HSE06": -1.3}, {"member": "n = 1 (Hf30AlTaO64)", "r²SCAN+rVV10": -1.48, "r²SCAN": -1.4, "PBEsol": -1.42, "LDA": -1.53, "HSE06": -1.43}, {"member": "n = 2 (Hf28Al2Ta2O64)", "r²SCAN+rVV10": -1.57, "r²SCAN": -1.58, "PBEsol": -1.51, "LDA": -1.58, "HSE06": -1.66}, {"member": "n = 4 (Hf24Al4Ta4O64)", "note": "Its own record lists a doubt. In PBEsol the polar cell would deform if it were wholly free.", "r²SCAN+rVV10": -2.19, "LDA": -1.52}], "agreement": {"margin": 0.015, "all methods": {"on_each_member's_sign": {"agree": 4, "disagree": 0}, "on_each_pair's_order": {"agree": 4, "disagree": 1, "too_close_to_tell": 1}}, "LDA against r²SCAN+rVV10": {"on_each_member's_sign": {"agree": 4, "disagree": 0}, "on_each_pair's_order": {"agree": 4, "disagree": 1, "too_close_to_tell": 1}, "mean_difference": 0.135, "mean_absolute_difference_as_percent_of_the_mean_size": 12.0, "mean_absolute_difference_in_changes_between_members_as_percent_of_their_mean_size": 91.9}, "r²SCAN against r²SCAN+rVV10": {"on_each_member's_sign": {"agree": 3, "disagree": 0}, "on_each_pair's_order": {"agree": 3, "disagree": 0}, "mean_difference": 0.0667, "mean_absolute_difference_as_percent_of_the_mean_size": 4.9, "mean_absolute_difference_in_changes_between_members_as_percent_of_their_mean_size": 82.4}, "PBEsol against r²SCAN+rVV10": {"on_each_member's_sign": {"agree": 3, "disagree": 0}, "on_each_pair's_order": {"agree": 3, "disagree": 0}, "mean_difference": 0.06, "mean_absolute_difference_as_percent_of_the_mean_size": 4.0, "mean_absolute_difference_in_changes_between_members_as_percent_of_their_mean_size": 0.0}, "HSE06 against r²SCAN+rVV10": {"on_each_member's_sign": {"agree": 3, "disagree": 0}, "on_each_pair's_order": {"agree": 3, "disagree": 0}, "mean_difference": 0.02, "mean_absolute_difference_as_percent_of_the_mean_size": 5.4, "mean_absolute_difference_in_changes_between_members_as_percent_of_their_mean_size": 111.8}}}, {"quantity": "the polar phase's d33 with its plane clamped, in pm/V", "methods_and_checks": ["DFT, for one domain at 0 K, from structures that the learned potential PET-MAD proposed. Each functional has its own relaxations. Signs are for an axis along the polarisation, as counted from the fluorite structure. This quantity wasn't checked against measurements in HfO2 or ZrO2."], "members": [{"member": "n = 0 (Hf32O64)", "r²SCAN+rVV10": -3.42, "r²SCAN": -3.1, "PBEsol": -3.42, "LDA": -3.64, "HSE06": -3.11}, {"member": "n = 1 (Hf30AlTaO64)", "r²SCAN+rVV10": -3.64, "r²SCAN": -3.43, "PBEsol": -3.66, "LDA": -3.81, "HSE06": -3.47}, {"member": "n = 2 (Hf28Al2Ta2O64)", "r²SCAN+rVV10": -3.88, "r²SCAN": -3.95, "PBEsol": -3.9, "LDA": -3.92, "HSE06": -4.15}, {"member": "n = 4 (Hf24Al4Ta4O64)", "note": "Its own record lists a doubt. In PBEsol the polar cell would deform if it were wholly free. The polar phase's softest strain has a modulus of 35 GPa in r²SCAN+rVV10 and 73 GPa in LDA, so the constants d that involve it are uncertain.", "r²SCAN+rVV10": -7.02, "LDA": -3.89}], "agreement": {"margin": 0.05, "all methods": {"on_each_member's_sign": {"agree": 4, "disagree": 0}, "on_each_pair's_order": {"agree": 5, "disagree": 0, "too_close_to_tell": 1}}, "LDA against r²SCAN+rVV10": {"on_each_member's_sign": {"agree": 4, "disagree": 0}, "on_each_pair's_order": {"agree": 5, "disagree": 0, "too_close_to_tell": 1}, "mean_difference": 0.675, "mean_absolute_difference_as_percent_of_the_mean_size": 19.8, "mean_absolute_difference_in_changes_between_members_as_percent_of_their_mean_size": 92.2}, "r²SCAN against r²SCAN+rVV10": {"on_each_member's_sign": {"agree": 3, "disagree": 0}, "on_each_pair's_order": {"agree": 3, "disagree": 0}, "mean_difference": 0.153, "mean_absolute_difference_as_percent_of_the_mean_size": 5.5, "mean_absolute_difference_in_changes_between_members_as_percent_of_their_mean_size": 84.8}, "PBEsol against r²SCAN+rVV10": {"on_each_member's_sign": {"agree": 3, "disagree": 0}, "on_each_pair's_order": {"agree": 3, "disagree": 0}, "mean_difference": -0.0133, "mean_absolute_difference_as_percent_of_the_mean_size": 0.4, "mean_absolute_difference_in_changes_between_members_as_percent_of_their_mean_size": 4.3}, "HSE06 against r²SCAN+rVV10": {"on_each_member's_sign": {"agree": 3, "disagree": 0}, "on_each_pair's_order": {"agree": 3, "disagree": 0}, "mean_difference": 0.07, "mean_absolute_difference_as_percent_of_the_mean_size": 6.9, "mean_absolute_difference_in_changes_between_members_as_percent_of_their_mean_size": 126.1}}}, {"quantity": "the tetragonal phase's mean static permittivity", "methods_and_checks": ["DFT, for one domain at 0 K, from structures that the learned potential PET-MAD proposed. Each functional has its own relaxations. Against measurements, the static permittivity of stress-free cells in r²SCAN+rVV10 had errors of −31 to +145% (8 values) in HfO2 and its alloys and −11 to +27% (6 values) in ZrO2 and its alloys."], "members": [{"member": "n = 0 (Hf32O64)", "r²SCAN+rVV10": 79.6, "r²SCAN": 122.1, "PBEsol": 85.4, "LDA": 56.2, "HSE06": 81.3}, {"member": "n = 1 (Hf30AlTaO64)", "note": "In r²SCAN+rVV10, r²SCAN, PBEsol and HSE06 the tetragonal cell has distorted with the cell's own period, and only 13 to 67% of the Hf and Zr that could have eight bonds keep them. That can halve its permittivity. The other methods are in a less distorted form. In r²SCAN+rVV10 the tetragonal cell would deform if it were wholly free, so its permittivity is only that of a held cell. The other methods weren't tested for that.", "PBEsol": 29.5, "LDA": 59.4, "HSE06": 27.3}, {"member": "n = 2 (Hf28Al2Ta2O64)", "note": "In every method the tetragonal cell has distorted with the cell's own period, and only 18 to 43% of the Hf and Zr that could have eight bonds keep them. That can halve its permittivity.", "r²SCAN+rVV10": 24.7, "r²SCAN": 22.9, "PBEsol": 24.1, "LDA": 28.7, "HSE06": 21.8}, {"member": "n = 4 (Hf24Al4Ta4O64)", "note": "In every method the tetragonal cell has distorted with the cell's own period, and only 21 to 29% of the Hf and Zr that could have eight bonds keep them. That can halve its permittivity.", "r²SCAN+rVV10": 24.9, "r²SCAN": 24.8, "PBEsol": 25.4, "LDA": 24.8, "HSE06": 23.5}]}, {"quantity": "the monoclinic phase's mean static permittivity", "methods_and_checks": ["DFT, for one domain at 0 K, from structures that the learned potential PET-MAD proposed. Each functional has its own relaxations. Against measurements, the static permittivity of stress-free cells in r²SCAN+rVV10 had errors of −31 to +145% (8 values) in HfO2 and its alloys and −11 to +27% (6 values) in ZrO2 and its alloys."], "members": [{"member": "n = 0 (Hf32O64)", "r²SCAN+rVV10": 17.3, "r²SCAN": 17.6, "PBEsol": 18.2, "LDA": 17.5, "HSE06": 17.0}, {"member": "n = 1 (Hf30AlTaO64)", "r²SCAN+rVV10": 17.7, "r²SCAN": 18.1, "PBEsol": 18.6, "LDA": 17.8, "HSE06": 17.5}, {"member": "n = 2 (Hf28Al2Ta2O64)", "r²SCAN+rVV10": 17.9, "r²SCAN": 18.3, "PBEsol": 18.8, "LDA": 18.0, "HSE06": 17.7}, {"member": "n = 4 (Hf24Al4Ta4O64)", "r²SCAN+rVV10": 18.4, "r²SCAN": 19.1, "PBEsol": 19.4, "LDA": 18.4, "HSE06": 18.6}], "agreement": {"margin": 0.2, "all methods": {"on_each_member's_sign": {"agree": 4, "disagree": 0}, "on_each_pair's_order": {"agree": 5, "disagree": 0, "too_close_to_tell": 1}}, "r²SCAN against r²SCAN+rVV10": {"on_each_member's_sign": {"agree": 4, "disagree": 0}, "on_each_pair's_order": {"agree": 5, "disagree": 0, "too_close_to_tell": 1}, "mean_difference": 0.45, "mean_absolute_difference_as_percent_of_the_mean_size": 2.5, "mean_absolute_difference_in_changes_between_members_as_percent_of_their_mean_size": 34.3}, "PBEsol against r²SCAN+rVV10": {"on_each_member's_sign": {"agree": 4, "disagree": 0}, "on_each_pair's_order": {"agree": 5, "disagree": 0, "too_close_to_tell": 1}, "mean_difference": 0.925, "mean_absolute_difference_as_percent_of_the_mean_size": 5.2, "mean_absolute_difference_in_changes_between_members_as_percent_of_their_mean_size": 8.6}, "LDA against r²SCAN+rVV10": {"on_each_member's_sign": {"agree": 4, "disagree": 0}, "on_each_pair's_order": {"agree": 5, "disagree": 0, "too_close_to_tell": 1}, "mean_difference": 0.1, "mean_absolute_difference_as_percent_of_the_mean_size": 0.6, "mean_absolute_difference_in_changes_between_members_as_percent_of_their_mean_size": 17.1}, "HSE06 against r²SCAN+rVV10": {"on_each_member's_sign": {"agree": 4, "disagree": 0}, "on_each_pair's_order": {"agree": 5, "disagree": 0, "too_close_to_tell": 1}, "mean_difference": -0.125, "mean_absolute_difference_as_percent_of_the_mean_size": 1.3, "mean_absolute_difference_in_changes_between_members_as_percent_of_their_mean_size": 42.9}}}]}